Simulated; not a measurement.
{"formula": "AlSnO3", "space_group": "P-31m", "property": "Bader charges", "method": {"name": "r²SCAN, with Bader's analysis of the density", "program": "our DFT code", "known_error": "In our tests on over 100 crystals, our DFT code's and VASP's mean charges of an element differed by 0.01 e in the median, and by about 0.3 e at most, in perchlorates, where our DFT code's match a calculation with all the electrons."}, "notes": ["A Bader charge is not an oxidation state: in a salt it's usually smaller, and in an alloy it also counts how the atoms share the space.", "Our own script averages the atoms' charges, and gives any maximum of the density on a bond between two like atoms of a non-metal or metalloid to those atoms.", "The values leave out spin–orbit coupling.", "The remaining notes are on the crystal's structure and ground state.", "The gap in r²SCAN is typically 20 to 30% too narrow, by our tests."], "structure": {"cell": {"a": 4.969, "c": 6.459}, "sites": [["Al", "2c", "1/3", "2/3", 0], ["Sn", "2e", 0, 0, 0.2839], ["O", "6k", 0.3636, 0, 0.161]], "relaxed_in": "r²SCAN", "starting_structure": "a calculated one from the Alexandria database"}, "values": {"mean_charges_e": {"Al": 2.6, "Sn": 1.88, "O": -1.49}, "mean_basin_volumes_Å3": {"Al": 3.1, "Sn": 19.3, "O": 14.8}}, "ground_state": {"method": "r²SCAN", "program": "our DFT code", "energy_above_hull_meV_per_atom": 122, "magnetic_order": "none"}, "notes_on_the_results": {"notes": ["The basins leave out 3% of the cell, where the density is under 0.001 electrons per bohr³."]}, "run_times": {"this_property": ["Our DFT code, r²SCAN single point with Bader charges (10 atoms, 294 k-points): 12 s on 4 vCPUs (AMD EPYC)."]}}